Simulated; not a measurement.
{"formula": "Si2ON2", "space_group": "Cmc2_1", "property": "phonon-limited carrier mobility", "of": {"carriers": "electrons"}, "method": {"name": "Iterated Boltzmann equation with all phonons and electron–phonon matrix elements in PBEsol at the structure given, dipoles and quadrupoles included, on bands that our own script fitted to HSE06's, without spin–orbit coupling", "program": "ABINIT 10.8.3, and our DFT code for HSE06's bands", "known_error": "It leaves out defects, dopants, polarons and two-phonon scattering, and in our tests ten mobilities of crystals without oxygen came out 0.7 to 3.2 times those measured, and those of KTaO₃'s and anatase's electrons, which lie in bands of d states, five and eight times."}, "notes": ["The conductivity mass is the harmonic mean over three axes.", "Values without an axis are means over directions.", "The acoustic phonons' share is that of the resistivity's mean over directions, on the coarser mesh of wavevectors.", "The remaining notes are on the crystal's structure and ground state.", "The gap in r²SCAN is typically 20 to 30% too narrow, by our tests."], "caution": "Some of these results are doubtful; see the notes after them.", "values": {"drift_mobility_300K_cm2_per_V_s": 280, "drift_mobility_by_axis_300K_cm2_per_V_s": {"a": 320, "b": 260, "c": 250}, "weighted_mobility_300K_cm2_per_V_s": 87, "diffusion_coefficient_300K_cm2_per_s": 7.2, "momentum_relaxation_time_300K_fs": 74, "acoustic_branches_share_of_resistance_to_nearest_5_percent": 10, "conductivity_mass_300K_in_electron_masses": 0.47, "conductivity_mass_by_axis_300K_in_electron_masses": {"a": 0.44, "b": 0.5, "c": 0.47}, "density_of_states_mass_of_all_valleys_300K_in_electron_masses": 0.46, "effective_density_of_states_300K_1e19_per_cm3": 0.79, "modelled_seebeck_coefficient_at_1e18_per_cm3_300K_microvolt_per_K": -340, "modelled_highest_power_factor_300K_microwatt_per_cm_K2": 9.2, "electronic_permittivity": 3.1, "static_permittivity": 5.9, "highest_phonon_energy_meV": 153}, "structure": {"cell": {"a": 8.885, "b": 5.502, "c": 4.856}, "sites": [["Si", "8b", 0.1768, 0.1506, 0], ["O", "4a", 0, 0.2108, 0.0513], ["N", "8b", 0.2183, 0.1241, 0.6552]], "relaxed_in": "r²SCAN", "starting_structure": "a measured one from the Crystallography Open Database"}, "measured": ["The measured static permittivity is 6.17, by dielectric measurement at 1 MHz, on a dense polycrystal hot-pressed with 2 mol% Li₂O (Tong et al., Journal of the European Ceramic Society, 2007).", "A static permittivity can change greatly with temperature where a phonon is soft."], "ground_state": {"method": "r²SCAN", "program": "our DFT code", "energy_above_hull_meV_per_atom": 0, "magnetic_order": "none"}, "notes_on_the_results": {"notes": ["The electrons lie in one valley at Γ.", "The permittivities are PBEsol's, with its gap widened by 1.58 eV, as much as HSE06 widens it between PBEsol's edges. 1/ε∞ − 1/ε₀, together with the polar phonons' energy, sets how strongly those of long wavelength scatter. At shorter wavelengths the scattering keeps more of PBEsol's own screening.", "The Seebeck coefficient and the power factor are from a model with these carriers alone, in which the conductivity is a power of the energy, fitted to the Boltzmann equation's solution. The power factor is the highest within the doping that the model covers, at about 8 × 10¹⁸ per cm³. The model leaves out scattering by dopants, screening by their carriers, and phonon drag. In our tests on 19 samples of seven crystals, within the doping that it covers, it gave 0.3 to 1.4 times the measured Seebeck coefficients, and typically 0.8 times. It gave 1.2 to 6 times four measured power factors. Whether a crystal with so wide a gap can be doped that far isn't calculated. With a third as many wavevectors the power factor is 15% higher.", "With PBEsol's own bands (conductivity mass 0.48 mₑ) and electronic permittivity (3.4), the mobility would be about the same. With a third as many wavevectors for the carriers, the mobility is 13% higher, so a finer mesh would probably lower it further. That is for the mean. The coarser mesh gives 350 along a, 300 along b and 300 along c."]}, "run_times": {"this_property": ["ABINIT, PBEsol search for band valleys with its ground state (10 atoms): 5.0 min on 32 vCPUs (AMD EPYC).", "ABINIT, PBEsol DFPT electron–phonon coupling with its ground state and iterative Boltzmann mobilities (10 atoms, 36-point q-mesh, k-meshes up to 38×38×38 near the band edge): 1.7 h on 60 vCPUs (AMD EPYC)."]}}